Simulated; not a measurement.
{"formula": "Na3CeSc3Se8", "space_group": "R-3m", "property": "band gap", "method": {"name": "HSE06, without phonons or spin–orbit coupling, but for the values that name the coupling", "program": "dft", "known_error": "In our three tests on gaps that end in an empty f level, HSE06 without spin–orbit coupling lay 0 to 1.1 eV above the measured optical gap."}, "notes": ["The change that spin–orbit coupling makes to the gap is from HSE06 made self-consistent with it.", "Coordinates of k are in the reciprocal axes of the conventional cell.", "The remaining notes are on the crystal's structure and ground state.", "r²SCAN leaves the 4f electron of trivalent Ce at the Fermi level, which can make an insulator a metal. A partly filled 4f shell has several states in r²SCAN, and a calculation can end in one that is up to 0.1 eV per atom above the lowest."], "caution": "The crystal's structure or ground state is in some doubt; see the notes after the results.", "values": {"band_gap_eV": 1.93, "gap_type": "indirect", "valence_top_at": "Γ", "conduction_bottom_at": "zone-boundary point k = (0, 0, 1.5)", "least_direct_gap_eV": 2.0, "least_direct_gap_at": "zone-boundary point k = (0, 0, 1.5)", "band_gap_with_spin_orbit_eV": 1.73, "conduction_bottom_with_spin_orbit_at": "near k = (0.2, 0.4, 1)", "least_direct_gap_with_spin_orbit_eV": 1.84}, "structure": {"cell": {"a": 7.909, "c": 20.458}, "sites": [["Na", "9d", 0.5, 0, 0.5], ["Ce", "3a", 0, 0, 0], ["Sc", "9e", 0.5, 0, 0], ["Se", "6c", 0, 0, 0.2596], ["Se", "18h", 0.1595, 0.8405, 0.5914]], "relaxed_in": "r²SCAN+rVV10", "starting_structure": "a calculated one from the Alexandria database"}, "ground_state": {"method": "r²SCAN+rVV10", "program": "dft", "energy_above_hull_meV_per_atom": 46, "band_gap_eV": 1.06, "magnetic_order": "none"}, "notes_on_the_results": {"notes": ["The remaining notes are on the crystal's structure and ground state.", "Its Ce comes out tetravalent, with no moment, which is doubtful in a compound without N, O, F or Cl: in our tests Ce was trivalent in all 30 such compounds that had a gap and a measured structure, though most of their formulas ask for that. So the real crystal, if it exists, may have moments on Ce, and then a narrower gap or none, whatever the method's usual error."]}, "run_times": {"this_property": ["HSE06 single point with band energies, 2 runs (15 atoms): 1.9 min (25 k-points, bands at 3 k-points) and 4.1 min (50 k-points, bands at 2 k-points) on 16 vCPUs (Intel Xeon).", "r²SCAN+SOC single point with band energies (15 atoms, 16 k-points, with a search for the band edges over many further k-points): 16 s on 16 vCPUs (Intel Xeon).", "HSE06+SOC single point with band energies (15 atoms, 25 k-points, bands at 2 k-points): 4.4 min on 32 vCPUs (Intel Xeon).", "r²SCAN single point, 2 runs (15 atoms): 13 s (3×3×3 k-mesh) and 28 s (5×5×5 k-mesh) on 4 vCPUs (Intel Xeon).", "r²SCAN single point with band energies (15 atoms, 3×3×3 k-mesh, bands at 39 k-points): 16 s on 16 vCPUs (Intel Xeon).", "r²SCAN single point with band energies (15 atoms, 3×3×3 k-mesh, bands at 29 k-points): 38 s on 4 vCPUs (Intel Xeon).", "Together these used 4.2 vCPU-hours."]}}